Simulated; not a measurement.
{"material": "amorphous SiO₂/largely crystalline HfO₂ with an oxide layer of 50% Ga and 50% Sr", "family": "dipole layers between amorphous silica and largely crystalline hafnia", "design": {"dopant": "Sr", "codopant": "Ga", "share": 50}, "added_cations_1e14_per_cm2": {"Ga": 3.63, "Sr": 3.63}, "method": "Learned potentials made this structure. NEP89 quenched the two films, and PET-MAD relaxed them, and then, with every mass set to 25 u, melted the middle of the stack at 5000 K, held it at 3200 K for 4.5 ps, cooled it to 1400 K in 9 ps and then to 100 K, and relaxed it. r²SCAN at 500 eV (PAW, Γ point, dipole correction) then relaxed it for up to 12 steps, towards 0.12 eV/Å. Atoms tagged 0 stayed where the potentials put them, and those tagged 2 moved as one body. The undoped stacks' and crystalline oxides' values were calculated beforehand in the DFT code, with the same PAW files. A threshold shift is the vacuum step of a blank, which is the same stack with a layer of HfO₂, less this stack's.", "check_against_measurements": "This method missed its check: for six elements, differences between mean shifts were 0.32 V off, where 0.25 was allowed and predicting no change gives 0.44. That supports a large change's direction, and not its size. The other quantities are unchecked. No measured shift was compared for Ga. Measured with Sr alone, in other stacks: the most negative of five caps of unknown dose (Kirsch et al., Applied Physics Letters, 2008), whose shifts were 0.25 to 0.6 V in size (Sivasubramani et al., VLSI Symposium 2007).", "limits": "There is no silicon channel, gate metal or fixed charge, and the layer was put at the interface by hand. The potentials have no explicit long-range electrostatics. PET-MAD's energies favour large dipoles more than r²SCAN's do, so it probably exaggerates differences between layers. The slab's free faces can set its gap. The melt's height is fixed by an assumed volume for each oxide, which the added thickness mostly repeats.", "note": "This is one small glass. Its step scatters from glass to glass by 0.6 to 1.2 V, depending on the layer, so only the mean of many is a prediction. A state's shares are as the DFT code divides it among the atoms, and another division would give other shares.", "zero_of_the_shifts": "The blank only adds HfO₂ to HfO₂, which should shift nothing, yet its vacuum step lies 0.26 ± 0.05 V from that of the stack with no layer, for an unknown cause. So the zero of these shifts is unsure by about that much, and those from the blank were mostly more negative than the measured ones.", "threshold_shift_of_all_cells_V": {"mean": -0.615, "standard_error": 0.08, "cells": 128, "mean_from_the_stack_with_no_layer": -0.35}, "r2SCAN": {"vacuum_step_hafnia_less_silica_eV": -0.615, "slab_gap_eV": 3.809, "highest_filled_state_shares": {"O": 0.94, "Si": 0.04, "Hf": 0.0, "Ga": 0.0, "Sr": 0.02}, "lowest_empty_state_shares": {"O": 0.56, "Si": 0.02, "Hf": 0.21, "Ga": 0.15, "Sr": 0.06}, "threshold_shift_V": -1.243, "largest_force_left_eV_per_angstrom": 0.237, "dopants": {"Ga": {"effective_coordination_number": 3.93, "oxygen_bond_angstrom": 1.867, "share_of_its_oxygens_on_Si": 0.33, "share_of_its_oxygens_on_Hf": 0.6}, "Sr": {"effective_coordination_number": 5.16, "oxygen_bond_angstrom": 2.532, "share_of_its_oxygens_on_Si": 0.5, "share_of_its_oxygens_on_Hf": 0.45}}, "Si_O_Si_bridges": 43, "oxygens_on_one_Si": 10, "O_O_bonds": 0}, "structure_from_the_learned_potentials": {"cell_angstrom": [10.5, 10.5, 29.0], "elements": "O O Si O Si O O O O O Si Si O O O O O O O Si O O Si O O O O O Si O O O O Si O Si O Si O O Si O O O Si O O O Si O Si Si Si Si Si O O O O O O O O O Si Si Si Si O Si O Si Hf O O O Hf Hf O O O O O O Hf Hf O O O O O O O O O O O O O O O Hf Hf O O Hf Hf O O Hf Hf O O O Hf O O Hf Hf Hf O Hf O O O O O Hf O O Hf Hf O Hf O O O O Hf Hf O O Hf Hf Ga Sr O O Ga O O O O Sr Ga O Ga Sr O O O Sr", "tags": "000100110111100000111011001101010000010101100100101111111100111110000000112212212121222121111221222222112111122221221122112121122211211112121112111111111111111111", "positions_angstrom": [[3.497, 2.172, 6.316], [4.709, 10.22, 8.642], [0.591, 2.062, 8.677], [7.433, 2.581, 9.282], [2.102, 1.363, 6.326], [1.678, 7.81, 5.218], [0.986, 2.302, 10.258], [3.052, 3.278, 11.632], [9.574, 1.588, 8.334], [8.752, 0.765, 10.616], [6.785, 3.963, 9.797], [9.043, 5.401, 11.543], [5.589, 3.64, 10.85], [1.025, 2.388, 5.66], [9.637, 4.157, 6.408], [4.038, 8.484, 5.87], [7.383, 0.137, 8.285], [5.687, 0.768, 6.476], [4.395, 8.416, 10.841], [4.646, 3.562, 12.172], [10.072, 6.044, 10.364], [10.448, 8.305, 8.951], [4.617, 0.985, 9.603], [7.875, 4.779, 10.653], [1.365, 6.654, 7.598], [8.922, 6.267, 8.029], [8.176, 7.868, 10.063], [2.206, 7.614, 9.889], [2.509, 8.99, 5.976], [9.17, 9.304, 12.144], [2.26, 10.498, 5.45], [3.148, 1.019, 10.203], [4.19, 7.248, 8.246], [8.236, 1.189, 9.153], [9.948, 6.637, 5.683], [6.011, 10.142, 7.617], [7.526, 5.428, 5.989], [3.934, 7.256, 9.901], [5.747, 3.474, 6.39], [4.986, 10.022, 13.219], [4.978, 2.168, 6.93], [8.608, 6.732, 12.358], [9.852, 4.378, 12.487], [4.911, 2.234, 8.573], [9.001, 5.64, 6.537], [6.692, 8.486, 12.115], [5.216, 6.1, 6.35], [1.629, 1.094, 7.874], [9.114, 4.302, 14.035], [0.963, 3.523, 8.037], [5.939, 8.648, 13.536], [9.379, 7.131, 9.298], [5.757, 0.769, 12.416], [2.256, 1.853, 11.264], [8.169, 8.133, 11.68], [3.922, 5.746, 10.374], [4.775, 4.661, 13.31], [9.924, 9.678, 15.087], [6.573, 4.87, 8.443], [2.074, 9.091, 7.528], [7.305, 0.727, 12.793], [5.678, 0.794, 10.798], [9.427, 3.064, 14.989], [5.174, 7.295, 13.937], [8.812, 0.412, 12.218], [6.244, 4.941, 6.836], [4.938, 7.596, 6.878], [1.471, 7.997, 8.524], [6.199, 8.6, 7.15], [1.042, 6.544, 5.999], [1.518, 5.007, 5.715], [0.704, 3.779, 6.435], [9.804, 8.842, 19.725], [9.813, 5.571, 14.803], [6.283, 6.551, 21.967], [9.783, 4.028, 21.777], [2.723, 9.015, 19.63], [8.033, 5.435, 22.259], [8.029, 9.315, 23.713], [2.33, 9.316, 14.735], [6.283, 4.026, 21.775], [9.583, 5.143, 17.8], [2.782, 6.55, 21.969], [8.103, 7.816, 19.46], [4.532, 5.436, 22.259], [1.031, 0.188, 22.245], [8.036, 6.876, 23.779], [7.568, 2.959, 18.92], [9.782, 1.307, 21.959], [1.679, 3.883, 15.859], [6.998, 9.071, 14.658], [2.154, 2.517, 18.638], [6.765, 6.026, 15.811], [4.53, 9.316, 23.717], [4.533, 6.875, 23.782], [3.249, 4.898, 17.837], [6.28, 9.279, 21.764], [4.531, 4.062, 23.728], [9.783, 6.553, 21.957], [4.53, 1.62, 23.774], [9.783, 9.282, 21.762], [6.283, 8.025, 23.35], [1.054, 8.992, 16.102], [1.082, 10.493, 20.102], [2.782, 9.276, 21.763], [6.223, 4.298, 19.66], [9.666, 4.09, 19.554], [4.706, 2.911, 19.437], [1.037, 7.887, 19.641], [1.031, 5.436, 22.258], [9.783, 8.023, 23.344], [1.033, 4.062, 23.73], [1.032, 1.619, 23.776], [6.261, 0.321, 18.319], [2.782, 8.025, 23.35], [2.782, 1.302, 21.958], [6.237, 5.674, 18.302], [8.247, 9.319, 16.113], [9.782, 2.769, 23.357], [6.282, 2.768, 23.356], [2.032, 0.92, 12.498], [0.506, 5.429, 16.307], [8.031, 4.061, 23.732], [9.815, 1.147, 13.184], [2.781, 4.026, 21.774], [4.502, 8.137, 19.116], [4.215, 0.087, 19.977], [4.531, 0.186, 22.243], [1.028, 6.874, 23.779], [6.282, 1.303, 21.961], [8.178, 1.156, 18.413], [2.937, 4.142, 19.674], [8.032, 1.62, 23.778], [0.969, 0.943, 18.247], [1.001, 4.837, 20.042], [8.099, 10.418, 20.085], [2.171, 9.733, 17.776], [1.031, 9.314, 23.716], [7.834, 6.492, 17.416], [8.032, 0.189, 22.244], [0.857, 1.007, 16.199], [8.315, 0.866, 16.392], [6.345, 9.002, 19.347], [2.782, 2.768, 23.353], [4.668, 1.286, 18.586], [2.648, 9.023, 12.311], [4.476, 5.318, 20.246], [9.347, 7.705, 16.719], [9.801, 1.249, 15.066], [8.092, 5.143, 20.207], [1.605, 7.055, 16.334], [9.967, 2.187, 18.877], [4.946, 2.089, 12.92], [2.966, 1.123, 14.723], [2.93, 3.282, 17.008], [7.574, 4.555, 13.589], [6.169, 5.627, 14.106], [1.822, 4.929, 10.137], [4.031, 1.81, 16.872], [9.78, 10.059, 18.086], [6.789, 8.358, 17.413], [4.471, 6.836, 16.943]]}, "structure_after_r2SCAN": {"cell_angstrom": [10.5, 10.5, 29.0], "elements": "O O Si O Si O O O O O Si Si O O O O O O O Si O O Si O O O O O Si O O O O Si O Si O Si O O Si O O O Si O O O Si O Si Si Si Si Si O O O O O O O O O Si Si Si Si O Si O Si Hf O O O Hf Hf O O O O O O Hf Hf O O O O O O O O O O O O O O O Hf Hf O O Hf Hf O O Hf Hf O O O Hf O O Hf Hf Hf O Hf O O O O O Hf O O Hf Hf O Hf O O O O Hf Hf O O Hf Hf Ga Sr O O Ga O O O O Sr Ga O Ga Sr O O O Sr", "tags": "000100110111100000111011001101010000010101100100101111111100111110000000112212212121222121111221222222112111122221221122112121122211211112121112111111111111111111", "positions_angstrom": [[3.497, 2.172, 6.316], [4.709, 10.22, 8.642], [0.591, 2.062, 8.677], [7.435, 2.593, 9.296], [2.102, 1.363, 6.326], [1.678, 7.81, 5.218], [0.946, 2.33, 10.236], [2.986, 3.258, 11.572], [9.574, 1.588, 8.334], [8.747, 0.826, 10.645], [6.774, 3.978, 9.809], [9.023, 5.413, 11.55], [5.56, 3.674, 10.853], [1.025, 2.388, 5.66], [9.637, 4.157, 6.408], [4.038, 8.484, 5.87], [7.383, 0.137, 8.285], [5.687, 0.768, 6.476], [4.376, 8.471, 10.808], [4.562, 3.571, 12.141], [10.09, 5.974, 10.34], [10.448, 8.305, 8.951], [4.624, 0.985, 9.594], [7.845, 4.846, 10.636], [1.365, 6.654, 7.598], [8.922, 6.267, 8.029], [8.192, 7.852, 10.069], [2.205, 7.596, 9.878], [2.509, 8.99, 5.976], [9.077, 9.358, 12.145], [2.26, 10.498, 5.45], [3.14, 1.037, 10.137], [4.19, 7.248, 8.246], [8.236, 1.189, 9.153], [9.948, 6.637, 5.683], [6.011, 10.142, 7.617], [7.526, 5.428, 5.989], [3.934, 7.28, 9.904], [5.747, 3.474, 6.39], [4.913, 10.014, 13.064], [4.978, 2.168, 6.93], [8.803, 6.803, 12.34], [9.611, 4.352, 12.612], [4.911, 2.234, 8.573], [9.001, 5.64, 6.537], [6.649, 8.3, 12.102], [5.216, 6.1, 6.35], [1.629, 1.094, 7.874], [8.679, 4.446, 14.053], [0.963, 3.523, 8.037], [5.741, 8.6, 13.406], [9.394, 7.109, 9.31], [5.686, 0.8, 12.406], [2.224, 1.84, 11.175], [8.162, 8.123, 11.688], [3.944, 5.771, 10.381], [4.465, 4.667, 13.283], [9.425, 9.424, 15.102], [6.573, 4.87, 8.443], [2.074, 9.091, 7.528], [7.233, 0.736, 12.817], [5.683, 0.822, 10.781], [8.603, 3.122, 14.936], [4.771, 7.36, 13.753], [8.743, 0.449, 12.244], [6.244, 4.941, 6.836], [4.938, 7.596, 6.878], [1.471, 7.997, 8.524], [6.199, 8.6, 7.15], [1.042, 6.544, 5.999], [1.518, 5.007, 5.715], [0.704, 3.779, 6.435], [8.934, 8.772, 19.621], [9.4, 5.621, 14.916], [5.315, 6.504, 21.869], [8.815, 3.981, 21.68], [1.866, 8.987, 19.559], [7.065, 5.389, 22.162], [7.061, 9.268, 23.615], [1.988, 9.65, 14.665], [5.315, 3.98, 21.678], [8.828, 5.053, 17.783], [1.814, 6.504, 21.871], [7.204, 7.745, 19.511], [3.564, 5.39, 22.161], [0.063, 0.141, 22.147], [7.068, 6.829, 23.682], [6.544, 2.921, 18.708], [8.814, 1.261, 21.861], [0.891, 3.908, 15.7], [6.705, 8.892, 14.63], [1.122, 2.565, 18.584], [6.159, 6.014, 15.856], [3.562, 9.269, 23.619], [3.565, 6.828, 23.684], [1.932, 5.044, 17.766], [5.312, 9.232, 21.666], [3.563, 4.015, 23.63], [8.815, 6.507, 21.86], [3.562, 1.573, 23.676], [8.815, 9.235, 21.664], [5.315, 7.979, 23.252], [0.7, 9.174, 15.936], [0.107, 10.425, 20.031], [1.814, 9.23, 21.665], [5.256, 4.244, 19.551], [8.747, 4.022, 19.49], [3.683, 2.929, 19.264], [0.176, 7.852, 19.498], [0.063, 5.389, 22.16], [8.815, 7.977, 23.246], [0.065, 4.015, 23.632], [0.064, 1.573, 23.678], [5.287, 0.312, 18.18], [1.814, 7.978, 23.252], [1.814, 1.256, 21.86], [5.283, 5.647, 18.225], [7.822, 9.164, 16.188], [8.814, 2.723, 23.259], [5.314, 2.722, 23.258], [1.876, 0.867, 12.335], [-0.035, 5.613, 16.513], [7.063, 4.015, 23.634], [9.688, 1.146, 13.329], [1.813, 3.98, 21.676], [3.634, 8.155, 18.997], [3.257, 0.108, 19.913], [3.563, 0.14, 22.146], [0.06, 6.828, 23.682], [5.314, 1.256, 21.863], [7.187, 1.131, 18.258], [1.942, 4.183, 19.614], [7.064, 1.573, 23.68], [0.013, 0.931, 18.245], [0.029, 4.849, 20.024], [7.109, 10.387, 19.954], [1.389, 9.866, 17.783], [0.063, 9.268, 23.618], [7.062, 6.416, 17.59], [7.064, 0.143, 22.146], [0.037, 1.025, 16.193], [7.58, 0.791, 16.248], [5.499, 8.998, 19.257], [1.814, 2.722, 23.256], [3.694, 1.256, 18.464], [2.646, 9.028, 12.391], [3.512, 5.301, 20.136], [8.699, 7.539, 17.044], [9.016, 1.368, 15.103], [7.145, 5.084, 20.063], [1.116, 7.227, 16.197], [8.962, 2.11, 18.862], [4.896, 2.124, 12.875], [1.819, 1.623, 14.546], [1.965, 3.291, 16.993], [7.246, 4.905, 13.447], [5.752, 5.725, 14.095], [1.864, 4.942, 10.038], [3.066, 1.857, 16.785], [8.84, 10.046, 18.029], [6.082, 8.341, 17.393], [3.743, 6.862, 16.831]]}, "run_times": ["melt and quench of 2 cells with the learned potential PET-MAD, 64 runs (162 atoms): 2,303 to 5,479 s each on 4 vCPUs (AMD EPYC, Intel Xeon).", "r²SCAN relaxation, 128 runs (162 atoms): 106 to 926 s each on 16 vCPUs (AMD EPYC, Intel Xeon).", "HSE06 single point, 4 runs (162 atoms): 407 to 569 s each on 16 vCPUs (AMD EPYC)."]}